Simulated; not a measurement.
{"formula": "Cs3SmP2S8", "space_group": "P2_1/c", "property": "surface energy and band edges", "of": {"face": "(1 0 1)", "termination": "Cs (out of CsS), with half a plane of S at 0.48 Å, S at 1.06 Å, S (out of CsS) at 1.31 Å, CsS at 2.05 Å, 2 P (out of CsP2S) at 2.23 Å, CsS (out of CsP2S) at 2.72 Å, Sm at 3.04 Å, 2 S at 3.23 Å, Cs (out of CsS) at 3.62 Å, 2 S at 4.07 Å, half a plane of S at 4.53 Å, S at 4.69 Å, S (out of CsS) at 4.93 Å and 2 S at 5.33 Å beneath it as cut"}, "method": {"name": "r²SCAN+rVV10 on a slab, with HSE06 for the band edges that are marked so", "program": "our DFT code", "known_error": "In our tests on ten faces, ionisation energies were on average 0.4 eV off in HSE06 and 0.8 in r²SCAN, and up to 1.1 and 1.7 too low (MgO), and seven faces' affinities 0.3 and 0.4 eV off on average, and up to 0.9 and 1.2; the surface energy is untested."}, "notes": ["The band edges are the crystal's own, and leave out the face's states in the gap.", "The cut isn't flat, but goes round some atoms.", "The cut breaks 20.1 Cs–S (3.45 to 4.14 Å) and 0.9 Cs–P (3.76 Å) bonds per nm², for the two new faces together.", "The band edges leave out the 4f levels of Sm, which may really lie in the gap and set the ionisation energy or the affinity.", "The slab is bare and stoichiometric. A learned potential (PET-OMat) chose its cut and starting positions, from which r²SCAN+rVV10 relaxed it, with its middle held. A reconstruction may have been missed.", "The remaining notes are on the crystal's structure and ground state.", "Sm is calculated as trivalent, with its 4f electrons held in the core, so their moment and levels are left out. Its PAW file is pslibrary's, regenerated with an added f projector that was set by agreement with VASP.", "Sm's empty 4f level may really lie below the conduction band, and narrow the gap.", "The gap in r²SCAN+rVV10 is usually too narrow, unless a real 4f level lies inside it."], "values": {"surface_energy_J_per_m2": 0.24, "ionisation_energy_eV": 4.56, "electron_affinity_eV": 2.07, "ionisation_energy_hse06_eV": 5.0, "electron_affinity_hse06_eV": 1.77, "gap_at_face_eV": 2.3, "filled_surface_states_above_valence_top_eV": 0.2, "tensile_surface_stress_averaged_over_directions_N_per_m": 0.1, "outer_atoms_move_out_from_slab_middle_A": {"Cs": -0.3}}, "structure": {"cell": {"a": 15.267, "b": 6.894, "c": 19.723, "beta": 130.1}, "sites": [["Cs", "4e", 0.055, 0.2455, 0.1047], ["Cs", "4e", 0.1573, 0.2391, 0.3786], ["Cs", "4e", 0.4207, 0.7457, 0.5242], ["Sm", "4e", 0.3508, 0.7329, 0.7278], ["P", "4e", 0.1894, 0.7421, 0.2741], ["P", "4e", 0.3448, 0.2266, 0.1265], ["S", "4e", 0.0875, 0.7469, 0.1389], ["S", "4e", 0.1128, 0.736, 0.327], ["S", "4e", 0.2383, 0.5089, 0.5684], ["S", "4e", 0.2493, 0.0279, 0.5906], ["S", "4e", 0.2897, 0.5126, 0.8138], ["S", "4e", 0.2943, 0.5063, 0.3116], ["S", "4e", 0.4437, 0.2503, 0.5908], ["S", "4e", 0.4557, 0.1675, 0.2601]], "relaxed_in": "r²SCAN+rVV10", "starting_structure": "a calculated one from the Materials Project", "slab": {"atoms": 168, "thickness_A": 21.7, "surface_cell": {"a": 6.89, "b": 31.78, "gamma": 90.0}}}, "ground_state": {"method": "r²SCAN+rVV10", "program": "our DFT code", "energy_above_hull_meV_per_atom": 0, "magnetic_order_without_4f_moments": "none"}, "notes_on_the_results": {"notes": ["Another cut of this face gives 0.31 J/m²."]}, "run_times": {"this_property": ["The learned potential PET-OMat, first guess at the structure, which DFT may not use (56 atoms): 19 s on 4 vCPUs (AMD EPYC).", "The learned potential PET-OMat, screening and relaxations of candidate slabs, 4 runs: from 2.0 min (at most 128 atoms, 1 face) to 16 min (at most 128 atoms, 13 faces) on 16 vCPUs, summing to 28 min.", "Our DFT code, r²SCAN+rVV10 relaxation in a fixed cell, 8 runs (cell with vacuum): from 57 s (56 atoms, 6 k-points, 5 steps) to 6.8 min (168 atoms, 3 k-points, 7 steps) on 16 vCPUs (Intel Xeon), summing to 22 min.", "Our DFT code, r²SCAN+rVV10 single point, 15 runs: from 17 s (56 atoms, 12 k-points) to 4.0 min (168 atoms, 3 k-points, cell with vacuum) on 16 vCPUs (Intel Xeon), summing to 18 min.", "Our DFT code, r²SCAN+rVV10 single point with band energies, 6 runs: from 21 s (56 atoms, 9 k-points, bands at 1 k-point) to 13 min (168 atoms, 3 k-points, bands at 11 k-points, cell with vacuum) on 16 vCPUs (Intel Xeon), summing to 30 min.", "Our DFT code, HSE06 single point with band energies (56 atoms, 4 k-points, bands at 1 k-point): 6.2 min on 32 vCPUs (Intel Xeon).", "Our DFT code, HSE06 single point, 4 runs (2 k-points, cell with vacuum): from 47 min (56 atoms) to 99 min (112 atoms) on 32 vCPUs (Intel Xeon), summing to 4.7 h.", "Together these used 179 vCPU-hours.", "These runs were for 4 cuts of its faces together."]}}